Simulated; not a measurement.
{"formula": "ZrNbAu2Ge4", "space_group": "P4mm", "property": "Bader charges", "method": {"name": "r²SCAN, with Bader's analysis of the density", "program": "our DFT code", "known_error": "In our tests on over 100 crystals, our DFT code's and VASP's mean charges of an element differed by 0.01 e in the median, and by about 0.3 e at most, in perchlorates, where our DFT code's match a calculation with all the electrons."}, "notes": ["Sites are numbered by element in the order of the structure's list, and are given only where an element's atoms differ by 0.05 e or more.", "A Bader charge is not an oxidation state: in a salt it's usually smaller, and in an alloy it also counts how the atoms share the space.", "Our own script averages the atoms' charges, and gives any maximum of the density on a bond between two like atoms of a non-metal or metalloid to those atoms.", "Electrons between the atoms, as in an electride, count as an atom's unless the density has a maximum there.", "The values leave out spin–orbit coupling."], "values": {"mean_charges_e": {"Zr": 1.51, "Nb": 1.1, "Au": -0.43, "Ge": -0.44}, "charges_of_unlike_sites_e": {"Ge1": -0.28, "Ge2": -0.52, "Ge3": -0.47}, "mean_basin_volumes_Å3": {"Zr": 14.4, "Nb": 15.3, "Au": 18.6, "Ge": 18.5}}, "structure": {"cell": {"a": 3.827, "c": 9.604}, "sites": [["Zr", "1a", 0, 0, 0], ["Nb", "1b", 0.5, 0.5, 0.4372], ["Au", "2c", 0.5, 0, 0.7175], ["Ge", "1a", 0, 0, 0.5114], ["Ge", "1b", 0.5, 0.5, 0.9256], ["Ge", "2c", 0.5, 0, 0.2264]], "relaxed_in": "r²SCAN", "starting_structure": "a calculated one from the Open Quantum Materials Database"}, "ground_state": {"method": "r²SCAN", "program": "our DFT code", "energy_above_hull_meV_per_atom": 109, "magnetic_order": "none"}, "run_times": {"this_property": ["Our DFT code, r²SCAN single point with Bader charges (8 atoms, 648 k-points): 51 s on 4 vCPUs (Intel Xeon)."]}}